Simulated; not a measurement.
{"formula": "Au4Ge", "space_group": "Cmmm", "property": "orbital make-up of the electronic states", "method": {"name": "r²SCAN, with Löwdin's projections of the states", "program": "our DFT code", "known_error": "In our tests on 61 crystals, our DFT code and VASP agreed within 0.05 eV on a centre and 1 point on a share nine times in ten, but another choice of orbitals often changes a share by 10 to 60% of itself, and typically moves a centre by 0.1 eV, or by 0.3 for an early metal's d and 0.7 for a metal's p."}, "notes": ["Our DFT code projects the states on free atoms' orbitals, made orthogonal by Löwdin's method, and our own script averages over energy, so counts and shares are approximate.", "A shell's centre is the mean energy of the middle 80% of its filled states, over all its element's atoms, and its marks are the means around their 10% and 90% points. Its count includes its share of the bonds, so a formally empty shell has one too.", "Energies are from the Fermi level, and states are counted down to −12 eV, or −17 for Ge 4s and Ge 4p. A shell may have gaps between its marks, so its centre is a mean and needn't be a level. Weight in a distant band can pull a mark far out, and the centre too.", "Densities of states are of both spins, and are converged to about 5%, except beside narrow peaks and in dips. Those at the Fermi level are averaged over about 0.1 eV, so beside a steep edge they take in its tail.", "The rest of the states lies in shells that aren't named, such as most elements' outer s, or in no orbital, as between the atoms. Most metals' empty p shells aren't projected on, so their neighbours' counts and shares take in part of that weight.", "These states are calculated without spin–orbit coupling, which would split Au 5d."], "structure": {"cell": {"a": 4.335, "b": 9.855, "c": 4.344}, "sites": [["Au", "4i", 0, 0.3495, 0], ["Au", "4j", 0, 0.1499, 0.5], ["Ge", "2a", 0, 0, 0]], "relaxed_in": "r²SCAN", "starting_structure": "a calculated one from the Alexandria database"}, "values": {"filled_shells": {"Au 5d": {"electrons_per_atom": 9.7, "centre_eV": -4.57, "lower_mark_eV": -6.4, "upper_mark_eV": -2.8}, "Ge 4s": {"electrons_per_atom": 1.6, "centre_eV": -9.33, "lower_mark_eV": -11.3, "upper_mark_eV": -1.8}, "Ge 4p": {"electrons_per_atom": 3.1, "centre_eV": -4.56, "lower_mark_eV": -7.5, "upper_mark_eV": -0.7}}, "states_at_the_fermi_level_per_eV_per_atom": 0.34, "mean_states_per_eV_per_atom_in_ranges_from_the_fermi_level": {"−1.5 to 0 eV": 0.33, "−0.3 to 0 eV": 0.33, "0 to 0.3 eV": 0.34, "0 to 1.5 eV": 0.3}, "shares_at_the_fermi_level_percent": {"Ge 4p": 29, "Au 5d": 26, "Ge 4s": 6, "the rest": 39}, "states_at_the_fermi_level_per_eV_per_atom_of_its_element": {"Au 5d": 0.11, "Ge 4s": 0.1, "Ge 4p": 0.49}}, "ground_state": {"method": "r²SCAN", "program": "our DFT code", "energy_above_hull_meV_per_atom": 93, "magnetic_order": "none"}, "notes_on_the_results": {"notes": ["Within 1.5 eV of the Fermi level the density of states, per eV and atom and averaged over about 0.1 eV, is highest (0.41) at the lower end of that range. Within 1.5 eV of the Fermi level it is lowest (0.27) at the upper end of that range.", "The remaining notes are on the crystal's structure and ground state.", "Started from a learned potential's guess instead, DFT relaxes the crystal into another form, with space group Cmmm and 18.55 Å³ per atom, which is 4 meV per atom lower."]}, "run_times": {"this_property": ["Our DFT code, r²SCAN single point with density of states (5 atoms, 648 k-points, 4,335-point k-mesh for the density of states): 34 s on 16 vCPUs (Intel Xeon)."]}}